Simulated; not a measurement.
{"series": "Core levels after a step on amorphous InGaZnO₄ with 6.9 OH per nm²: first MEt₃ binds at O–H and loses Et as C₂H₆; and in this step H₂O replaces the grafted group's Et with OH, releasing C₂H₆", "what_changes": "the central atom M", "about": "These values are gathered from the members' own records, and the series may have further members that aren't given here. A pair of members is compared in the methods that have both. The methods disagree on it if two put it in opposite orders, each by more than any stated margin, and it's otherwise too close to tell if one is within that margin. Signs are counted likewise. A percentage is null where the mean size is within the margin. Agreement between methods doesn't show that they're right.", "quantities": [{"quantity": "O 1s binding energy from the clean face's vacuum level, in eV", "methods_and_checks": ["Plane-wave PAW DFT in VASP 6.6.1, as the difference of total energies with and without a core hole, corrected on a surface for the hole's periodic images. Each functional takes the same structure, which r²SCAN+rVV10 in our DFT code relaxed, mostly from a learned potential's proposal. Each element's binding energies are tied to one measured line, so the functionals' agreement on their size shows little, and it's their changes between members that test them. The runs have a frozen core, and on our test molecules r²SCAN's 2p shifts of Al, Si, P and S were on average 6 to 7% larger than all-electron PySCF's, by up to 0.6 eV, and some metals' were off by as large a share or more. A small shift whose initial- and final-state parts nearly cancel can be off by a larger one. A member with unlike atoms of an element gives the sort that its note names. Unless the quantity names an element, that atom can be of another element from one member to the next, as the one that binds comes first. Outside metals each face has its own zero, its vacuum level, so a change of binding energy between faces includes that of their potentials, and spectra wouldn't show it as it stands. Members can differ in their site and coverage, and their own records have the known errors."], "members": [{"member": "Al", "note": "1s of O in C2H6AlO, bonded to H and Al; its sort is unchecked against measurements", "r²SCAN": 535.66, "HSE06": 535.63, "PBEsol": 535.64}, {"member": "Ga", "note": "1s of O in C2H6GaO, bonded to H and Ga, and to Ga of the surface; its own record has a doubt; its sort is unchecked against measurements", "r²SCAN": 536.31, "HSE06": 536.3, "PBEsol": 536.3}], "agreement": {"margin": 0.1, "all methods": {"on_each_member's_sign": {"agree": 2, "disagree": 0}, "on_each_pair's_order": {"agree": 1, "disagree": 0}}, "HSE06 against r²SCAN": {"on_each_member's_sign": {"agree": 2, "disagree": 0}, "on_each_pair's_order": {"agree": 1, "disagree": 0}, "mean_difference": -0.02, "mean_absolute_difference_as_percent_of_the_mean_size": 0.0, "mean_absolute_difference_in_changes_between_members_as_percent_of_their_mean_size": 3.1}, "PBEsol against r²SCAN": {"on_each_member's_sign": {"agree": 2, "disagree": 0}, "on_each_pair's_order": {"agree": 1, "disagree": 0}, "mean_difference": -0.015, "mean_absolute_difference_as_percent_of_the_mean_size": 0.0, "mean_absolute_difference_in_changes_between_members_as_percent_of_their_mean_size": 1.5}}}, {"quantity": "C 1s binding energy from the clean face's vacuum level, in eV", "methods_and_checks": ["Plane-wave PAW DFT in VASP 6.6.1, as the difference of total energies with and without a core hole, corrected on a surface for the hole's periodic images. Each functional takes the same structure, which r²SCAN+rVV10 in our DFT code relaxed, mostly from a learned potential's proposal. Each element's binding energies are tied to one measured line, so the functionals' agreement on their size shows little, and it's their changes between members that test them. The runs have a frozen core, and on our test molecules r²SCAN's 2p shifts of Al, Si, P and S were on average 6 to 7% larger than all-electron PySCF's, by up to 0.6 eV, and some metals' were off by as large a share or more. A small shift whose initial- and final-state parts nearly cancel can be off by a larger one. A member with unlike atoms of an element gives the sort that its note names. Unless the quantity names an element, that atom can be of another element from one member to the next, as the one that binds comes first. Outside metals each face has its own zero, its vacuum level, so a change of binding energy between faces includes that of their potentials, and spectra wouldn't show it as it stands. Members can differ in their site and coverage, and their own records have the known errors."], "members": [{"member": "Al", "note": "1s of C in C2H6AlO, bonded to 2 H, C and Al; its sort is unchecked against measurements", "r²SCAN": 287.82, "HSE06": 287.89, "PBEsol": 287.96}, {"member": "Ga", "note": "1s of C in C2H6GaO, bonded to 2 H, C and Ga; its own record has a doubt; its sort is unchecked against measurements", "r²SCAN": 288.8, "HSE06": 288.85, "PBEsol": 288.91}], "agreement": {"margin": 0.1, "all methods": {"on_each_member's_sign": {"agree": 2, "disagree": 0}, "on_each_pair's_order": {"agree": 1, "disagree": 0}}, "HSE06 against r²SCAN": {"on_each_member's_sign": {"agree": 2, "disagree": 0}, "on_each_pair's_order": {"agree": 1, "disagree": 0}, "mean_difference": 0.06, "mean_absolute_difference_as_percent_of_the_mean_size": 0.0, "mean_absolute_difference_in_changes_between_members_as_percent_of_their_mean_size": 2.0}, "PBEsol against r²SCAN": {"on_each_member's_sign": {"agree": 2, "disagree": 0}, "on_each_pair's_order": {"agree": 1, "disagree": 0}, "mean_difference": 0.125, "mean_absolute_difference_as_percent_of_the_mean_size": 0.0, "mean_absolute_difference_in_changes_between_members_as_percent_of_their_mean_size": 3.1}}}, {"quantity": "shift from the substrate's own line, of a surface atom that the species has changed, in eV", "methods_and_checks": ["Plane-wave PAW DFT in VASP 6.6.1, as the difference of total energies with and without a core hole, corrected on a surface for the hole's periodic images. Each functional takes the same structure, which r²SCAN+rVV10 in our DFT code relaxed, mostly from a learned potential's proposal. Each element's binding energies are tied to one measured line, so the functionals' agreement on their size shows little, and it's their changes between members that test them. The runs have a frozen core, and on our test molecules r²SCAN's 2p shifts of Al, Si, P and S were on average 6 to 7% larger than all-electron PySCF's, by up to 0.6 eV, and some metals' were off by as large a share or more. A small shift whose initial- and final-state parts nearly cancel can be off by a larger one. A member with unlike atoms of an element gives the sort that its note names. Unless the quantity names an element, that atom can be of another element from one member to the next, as the one that binds comes first. Outside metals each face has its own zero, its vacuum level, so a change of binding energy between faces includes that of their potentials, and spectra wouldn't show it as it stands. Members can differ in their site and coverage, and their own records have the known errors."], "members": [{"member": "Al", "note": "1s of surface O bonded to Ga and In, and to Al of the species; its sort is unchecked against measurements", "r²SCAN": 0.82, "HSE06": 0.84, "PBEsol": 0.79}, {"member": "Ga", "note": "1s of surface O bonded to Ga and In, and to Ga of the species; its own record has a doubt; its sort is unchecked against measurements", "r²SCAN": 0.37, "HSE06": 0.38, "PBEsol": 0.41}], "agreement": {"margin": 0.1, "all methods": {"on_each_member's_sign": {"agree": 2, "disagree": 0}, "on_each_pair's_order": {"agree": 1, "disagree": 0}}, "HSE06 against r²SCAN": {"on_each_member's_sign": {"agree": 2, "disagree": 0}, "on_each_pair's_order": {"agree": 1, "disagree": 0}, "mean_difference": 0.015, "mean_absolute_difference_as_percent_of_the_mean_size": 2.5, "mean_absolute_difference_in_changes_between_members_as_percent_of_their_mean_size": 2.2}, "PBEsol against r²SCAN": {"on_each_member's_sign": {"agree": 2, "disagree": 0}, "on_each_pair's_order": {"agree": 1, "disagree": 0}, "mean_difference": 0.005, "mean_absolute_difference_as_percent_of_the_mean_size": 5.9, "mean_absolute_difference_in_changes_between_members_as_percent_of_their_mean_size": 15.6}}}]}